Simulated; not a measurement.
{"formula": "CoSb2O6", "space_group": "P4_2/mnm", "property": "Mössbauer parameters", "of": {"nucleus": "121Sb"}, "method": {"name": "r²SCAN", "program": "dft", "known_error": "In our tests its isomer shifts missed 16 measured ones by 0.5 mm/s on average, and its quadrupole couplings missed 83 measured ones of various elements, three of them Sb's, by 10% in the median."}, "notes": ["The hyperfine field rests on the calculated magnetic order, leaves out its orbital and dipolar parts, and isn't given as a value. At Sb in Pd₂MnSb it was 15% too large (Phys. Rev. C 13, OSTI 7362589).", "The isomer shift is against InSb, from the density at the nucleus by a straight line that is fitted to measured shifts. In our tests that line put InSb itself at +0.47 mm/s, and not at zero. How well it ranks similar crystals hasn't been tested.", "Spin–orbit coupling is left out, which can move the gradients at and beside Sb. In our tests it moved some heavy elements' by next to nothing, and Bi's in Bi₂Se₃ by over half.", "The gradients are those of the magnetic state, whose order, uneven filling of the orbitals or slight distortion can give a site a gradient or an asymmetry that the structure's symmetry forbids.", "The remaining notes are on the crystal's structure and ground state.", "In our tests on oxides, the gap in r²SCAN with a U missed measured ones by 0.5 eV on average, and was about as often too wide as too narrow.", "r²SCAN+U can choose the wrong magnetic order, or give one to a crystal that really has none."], "caution": "The crystal's structure or ground state is in some doubt; see the notes after the results.", "structure": {"cell": {"a": 4.671, "c": 9.327}, "sites": [["Co", "2a", 0, 0, 0], ["Sb", "4e", 0, 0, 0.3322], ["O", "4f", 0.3105, 0.3105, 0], ["O", "8j", 0.3011, 0.3011, 0.3266]], "relaxed_in": "r²SCAN+U (U = 2.3 eV on Co)", "starting_structure": "a measured one from the Crystallography Open Database"}, "values": {"sites": {"Sb": {"isomer_shift_mm_per_s": 7.95, "quadrupole_coupling_mm_per_s": 1.77, "Vzz_1e21_V_per_m2": -4.04, "asymmetry": 0.43, "Vzz_axis": "along c", "contact_hyperfine_field_T": null}}}, "ground_state": {"method": "r²SCAN+U", "program": "dft", "energy_above_hull_meV_per_atom": 0, "magnetic_order": "antiferromagnetic"}, "notes_on_the_results": {"notes": ["The parameters are for atoms at rest. They are calculated without the U, on the structure and in the magnetic order that r²SCAN+U gave. The coupling is eQVzz, for a tabulated quadrupole moment Q of −543 mb (Stone, IAEA, INDC(NDS)-0833, 2021).", "At Sb the calculation gives a contact hyperfine field of size 6.0 T.", "By Löwdin's projections, Sb's valence shell holds 1.00 s and 1.74 p electrons, of which the p orbital along the axis of Vzz holds 0.58 electrons, and the two across it 0.58 each on average. These counts move charge from anions to cations, so they compare only between sites with like neighbours, and to about 0.03 electron. So small an imbalance says little about the gradient. In a few test crystals an s electron was worth about −19 mm/s of shift, and a p electron +1.", "The remaining notes are on the crystal's structure and ground state.", "The electrons with a U may settle in several states, and this is the lowest that a search found in this cell."]}, "run_times": {"this_property": ["r²SCAN single point (36 atoms, 24 k-points, spin-polarised): 3.0 min on 4 vCPUs (Intel Xeon).", "r²SCAN single point, 2 runs (36 atoms, 90 k-points, spin-polarised): 84 s to 1.7 min each on 16 vCPUs (Intel Xeon).", "r²SCAN single point with electric field gradients (36 atoms, 90 k-points, spin-polarised): 70 s on 16 vCPUs (AMD EPYC).", "Together these used 80 vCPU-minutes."]}}